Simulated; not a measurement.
{"formula": "SrPoO3", "space_group": "P2_1/c", "property": "Bader charges", "method": {"name": "r²SCAN, with Bader's analysis of the density", "program": "our DFT code", "known_error": "In our tests on over 100 crystals, our DFT code's and VASP's mean charges of an element differed by 0.01 e in the median, and by about 0.3 e at most, in perchlorates, where our DFT code's match a calculation with all the electrons."}, "notes": ["A Bader charge is not an oxidation state: in a salt it's usually smaller, and in an alloy it also counts how the atoms share the space.", "Our own script averages the atoms' charges, and gives any maximum of the density on a bond between two like atoms of a non-metal or metalloid to those atoms.", "The values leave out spin–orbit coupling.", "The remaining notes are on the crystal's structure and ground state.", "Nearly all the compounds of Po from which the hull is built are copies of like elements' compounds, so a missing competing phase is likelier than usual.", "Without spin–orbit coupling, the gap in r²SCAN of a compound of Pb, Bi or Po can be far wider than the real one, as it is in PbTe and Bi₂Te₃.", "With spin–orbit coupling a gap in r²SCAN is usually too narrow, so it needn't be nearer the real one than the gap without."], "structure": {"cell": {"a": 6.877, "b": 7.143, "c": 8.421, "beta": 122.65}, "sites": [["Sr", "4e", 0.1167, 0.121, 0.3578], ["Po", "4e", 0.391, 0.6801, 0.5923], ["O", "4e", 0.0775, 0.698, 0.9687], ["O", "4e", 0.2513, 0.0363, 0.9129], ["O", "4e", 0.4121, 0.5718, 0.8206]], "relaxed_in": "r²SCAN", "starting_structure": "a guess, made by putting other elements into another crystal's structure, with its cell estimated from like compounds, by learned potentials and a fit to DFT's volumes"}, "values": {"mean_charges_e": {"Sr": 1.64, "Po": 2.21, "O": -1.28}, "mean_basin_volumes_Å3": {"Sr": 17.2, "Po": 19.7, "O": 16.7}}, "ground_state": {"method": "r²SCAN", "program": "our DFT code", "energy_above_hull_meV_per_atom": 0, "magnetic_order": "none"}, "run_times": {"this_property": ["Our DFT code, r²SCAN single point with Bader charges (20 atoms, 120 k-points): 16 s on 16 vCPUs (Intel Xeon)."]}}